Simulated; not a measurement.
{"formula": "Cs4KMg3F12", "space_group": "Im-3m", "property": "orbital make-up of the electronic states", "method": {"name": "r²SCAN, with Löwdin's projections of the states", "program": "our DFT code", "known_error": "In our tests on 61 crystals, our DFT code and VASP agreed within 0.05 eV on a centre and 1 point on a share nine times in ten, but another choice of orbitals often changes a share by 10 to 60% of itself, and typically moves a centre by 0.1 eV, or by 0.3 for an early metal's d and 0.7 for a metal's p."}, "notes": ["Our DFT code projects the states on free atoms' orbitals, made orthogonal by Löwdin's method, and our own script averages over energy, so counts and shares are approximate.", "A shell's centre is the mean energy of the middle 80% of its filled states, over all its element's atoms, and its marks are the means around their 10% and 90% points. Its count includes its share of the bonds, so a formally empty shell has one too.", "What a shell has below the lowest energy that is counted, as in the 2s bands of N, O and F, is left out, so its count can be short.", "Energies are from the Fermi level, and states are counted down to −12 eV, or −17 for Cs 5p and K 3p. A shell may have gaps between its marks, so its centre is a mean and needn't be a level. Weight in a distant band can pull a mark far out, and the centre too.", "Densities of states are of both spins, and are converged to about 5%, except beside narrow peaks and in dips. Those at the Fermi level are averaged over about 0.1 eV, so beside a steep edge they take in its tail.", "The empty d shells of Cs and K aren't projected on, though those of Ca, Sr and Ba are. So the other atoms' figures take in part of that weight, and can read up to about a fifth higher than they would beside one of those three.", "The rest of the states lies in shells that aren't named, such as most elements' outer s, or in no orbital, as between the atoms. Most metals' empty p shells aren't projected on, so their neighbours' counts and shares take in part of that weight.", "These states are calculated without spin–orbit coupling, which would split Cs 5p.", "The remaining notes are on the crystal's structure and ground state.", "Without a U, r²SCAN can turn an insulating oxide or halide with moments into a metal.", "r²SCAN can give a metal moments that are too large, or that the real one lacks, and can choose the wrong order."], "caution": "The crystal's structure or ground state is in some doubt; see the notes after the results.", "values": {"filled_shells": {"Cs 5p": {"electrons_per_atom": 5.9, "centre_eV": -4.05, "lower_mark_eV": -4.4, "upper_mark_eV": -2.2}, "K 3p": {"electrons_per_atom": 6.0, "centre_eV": -8.89, "lower_mark_eV": -8.9, "upper_mark_eV": -8.6}, "F 2p": {"electrons_per_atom": 5.8, "centre_eV": -0.84, "lower_mark_eV": -2.2, "upper_mark_eV": -0.2}}, "states_at_the_fermi_level_per_eV_per_atom": null, "mean_states_per_eV_per_atom_in_ranges_from_the_fermi_level": {"−1.5 to 0 eV": 2.0, "−0.3 to 0 eV": 2.27, "0 to 0.3 eV": 0.17, "0 to 1.5 eV": 0.033}, "shares_at_the_fermi_level_percent": {"F 2p": 95, "the rest": 5}, "states_at_the_fermi_level_per_eV_per_atom_of_its_element": null}, "structure": {"cell": {"a": 8.73}, "sites": [["Cs", "8c", 0.25, 0.25, 0.25], ["K", "2a", 0, 0, 0], ["Mg", "6b", 0, 0.5, 0.5], ["F", "12d", 0.25, 0, 0.5], ["F", "12e", 0.2848, 0, 0]], "relaxed_in": "r²SCAN", "starting_structure": "a calculated one from the Alexandria database"}, "ground_state": {"method": "r²SCAN", "program": "our DFT code", "energy_above_hull_meV_per_atom": 71, "magnetic_order": "ferromagnetic", "kind_of_order_is_decided_in_this_method": false}, "notes_on_the_results": {"notes": ["No value is given for the states at the Fermi level, since the states vary too steeply with energy there for an average to describe them.", "Within 1.5 eV of the Fermi level the density of states, per eV and atom and averaged over about 0.1 eV, is highest (2.98) at −0.30 eV. It stays above half of that from −0.97 to −0.08 eV. Within 1.5 eV of the Fermi level it is lowest (0.000) at the upper end of that range.", "The remaining notes are on the crystal's structure and ground state.", "The magnetic order is undecided, since the lowest states are too close to rank with confidence.", "The ground state's Fermi level lies less than 0.1 eV below a gap of about 8.2 eV, with 1 hole between them for every 20 atoms. A functional without exact exchange, or a high symmetry, can spread out a carrier that the real crystal traps."]}, "run_times": {"this_property": ["Our DFT code, r²SCAN single point with density of states (20 atoms, 6×6×6 k-mesh, 11×11×11 k-mesh for the density of states, spin-polarised): 63 s on 16 vCPUs (Intel Xeon)."]}}